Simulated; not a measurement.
{"formula": "La6Cu5Al", "space_group": "Cmmm", "property": "plasma frequency and Fermi velocity", "method": {"name": "r²SCAN", "program": "The DFT code and BoltzTraP2 26.3.1", "known_error": "In our tests on 28 metals, its plasma frequencies missed the measured ones by 13% in the median and were mostly too high, most of all in the magnets Fe and FeSn, at 1.7 and 2.6 times the measured."}, "notes": ["BoltzTraP2 interpolated the bands from 2169 irreducible k-points. The sums over the Fermi surface are at 300 K, without spin–orbit coupling. The plasma frequency is Drude's, unscreened. All electrons are taken to have one mean free path λ, which isn't calculated. Correlations that make electrons heavier are left out."], "values": {"plasma_frequency_eV": 3.55, "rms_fermi_velocity_1e5_m_per_s": 3.99, "resistivity_times_mean_free_path_1e-16_ohm_m2": 16.9, "lowest_plasma_frequency_eV": 3.48, "highest_plasma_frequency_eV": 3.67, "resistivity_times_mean_free_path_along_best_axis_1e-16_ohm_m2": 16.2, "resistivity_times_mean_free_path_along_worst_axis_1e-16_ohm_m2": 17.2}, "structure": {"cell": {"a": 5.089, "b": 15.623, "c": 7.455}, "sites": [["La", "4k", 0, 0, 0.2309], ["La", "8n", 0, 0.3275, 0.2531], ["Cu", "2b", 0.5, 0, 0], ["Cu", "4i", 0, 0.1678, 0], ["Cu", "4j", 0, 0.1444, 0.5], ["Al", "2c", 0.5, 0, 0.5]], "relaxed_in": "r²SCAN", "starting_structure": "a calculated one from the Alexandria database"}, "ground_state": {"method": "r²SCAN", "program": "dft", "energy_above_hull_meV_per_atom": 61, "magnetic_order": "none"}, "notes_on_the_results": {"notes": ["The plasma frequency is 3.67 eV along c, 3.49 along b and 3.48 along a, with a root mean square of 3.55. On their own k-mesh, these sums have 0.75 states per eV and atom at the Fermi level.", "The resistivity times λ is 16.2 × 10⁻¹⁶ Ω m² along c, 17.2 along b and 17.2 along a, with a harmonic mean of 16.9."]}, "run_times": {"this_property": ["r²SCAN single point with band energies, 11 runs (12 atoms, 160 k-points): from 13 s (bands at 60 k-points) to 48 s (bands at 723 k-points) on 16 vCPUs, summing to 5.8 min.", "BoltzTraP2, band interpolation and Boltzmann transport, 5 runs (12 atoms, 9 bands): from 3 s (60 irreducible k-points) to 24 s (2,169 irreducible k-points) on 4 vCPUs (Intel Xeon), summing to 39 s.", "Together these used 95 vCPU-minutes."]}}